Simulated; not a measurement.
{"formula": "SrCoF6", "space_group": "R-3", "property": "magnetic ordering temperature, exchange couplings and magnons", "method": {"name": "r²SCAN+U (U = 2.3 eV on Co) fit to collinear orders' energies, with a classical Monte Carlo", "program": "The DFT code and UppASD 6.0.2", "known_error": "On oxides and fluorides with a U it was mostly too low, and came within a quarter of the measured ordering temperature for 7 of 9 in our first test but only 1 of 11 in a second, where it gave 0.1 to 2 times the measured one, and it was far too high for a ferromagnetic iodide."}, "notes": ["These values belong to the calculated collinear order, which may well not be the real one, and another order would have others.", "The couplings are from the energies of collinear orders, with the relaxed crystal held. 18 runs were made, in cells of up to 32 atoms. The k-meshes have 24 to 49 points.", "The model leaves out anisotropy, which can hold a collinear order against a small gain.", "The Curie–Weiss temperature is much rougher than an ordering temperature, and can have the wrong sign where couplings compete.", "A coupling's neighbours are the number of such pairs that an atom of its first site has, on average.", "With the same couplings, quantum spins S would have mean-field and Curie–Weiss temperatures (S + 1)/S times as large as these classical ones.", "With a U the couplings and magnons may still be too strong. Classical spins order too low, which can hide that in the temperature.", "The remaining notes are on the crystal's structure and ground state.", "In our tests on five chlorides and bromides, the gap in r²SCAN with a U was up to 1.5 eV too narrow. We have tested no fluoride, whose gap may be several eV too narrow.", "r²SCAN+U can choose the wrong magnetic order, or give one to a crystal that really has none."], "caution": "Some of these results are doubtful; see the notes after them.", "structure": {"cell": {"a": 5.166, "c": 14.229}, "sites": [["Sr", "3a", 0, 0, 0], ["Co", "3b", 0, 0, 0.5], ["F", "18f", -0.0524, 0.2522, 0.5722]], "relaxed_in": "r²SCAN+U (U = 2.3 eV on Co)", "starting_structure": "a guess, made by putting other elements into a structure that a learned potential had relaxed, and scaling its cell"}, "values": {"curie_temperature_K": null, "mean_field_temperature_K": null, "curie_weiss_temperature_K": -0.71, "model_keeps_the_order": false, "magnon_bandwidth_meV": null, "mean_spins_with_what_they_induce_μB": {"Co": 1.0}, "chief_couplings": [{"pair": "Co–Co", "distance_Å": 5.17, "neighbours": 6, "J_meV": -0.04}, {"pair": "Co–Co", "distance_Å": 5.6, "neighbours": 6, "J_meV": 0.01}, {"pair": "Co–Co", "distance_Å": 7.62, "neighbours": 6, "J_meV": 0.0}, {"pair": "Co–Co", "distance_Å": 8.95, "neighbours": 6, "J_meV": 0.0}, {"pair": "Co–Co", "distance_Å": 9.21, "neighbours": 6, "J_meV": 0.0}]}, "ground_state": {"method": "r²SCAN+U", "program": "dft", "energy_above_hull_meV_per_atom": 38, "magnetic_order": "ferromagnetic", "kind_of_order_is_decided_in_this_method": false}, "notes_on_the_results": {"notes": ["They are fitted to E = −Σ J e·e over pairs of unit vectors, so a positive J favours parallel spins. There are 6 couplings, out to 9.2 Å, which take in those of longer bonds. Of the couplings, 1 is too small to tell from none, and taken as none. The fit misses the energies by 0.00 meV per spin, where those energies span 0.18 meV per spin. One of the orders lies 0.14 meV per spin below the calculated order.", "All of one atom's couplings add up to: Co −0.18 meV.", "Cooled in UppASD, the model ends in a spiral with a period of about 7.9 Å, 0.15 meV per spin below this order. In that state the Co–Co pairs at 5.17 Å that are parallel in this order have a mean cosine of −0.48, and the Co–Co pairs at 5.60 Å that are parallel in this order have a mean cosine of +0.12.", "In a classical Monte Carlo (UppASD) the cooled state orders at 0.15 K, against 0.43 K in mean field. Since that state isn't the collinear order that was calculated, neither of its temperatures is given as a value.", "The remaining notes are on the crystal's structure and ground state.", "The crystal's relaxation moved far from the starting structure.", "The crystal lies 38 meV per atom above another structure of this formula, one built by analogy with a form of SrNiF₆, in space group R-3m.", "The magnetic order is undecided, since the lowest states are too close to rank with confidence.", "The gap depends on the order: in r²SCAN+U and on the same k-points, another state, with opposed spins and no net moment, has a gap that is 0.15 eV wider."]}, "run_times": {"this_property": ["r²SCAN+U single point, 2 runs (16 atoms, 49 k-points, spin-polarised): 14 s each on 4 vCPUs (AMD EPYC).", "r²SCAN+U single point, 16 runs (spin-polarised): from 8 s (16 atoms, 48 k-points) to 23 s (32 atoms, 24 k-points) on 16 vCPUs (AMD EPYC), summing to 4.0 min.", "UppASD, classical Heisenberg Monte Carlo temperature scan with the model's ground state (1 spin and 15 couplings per cell, supercells of some thousands of spins): 24 s on 16 vCPUs (AMD EPYC).", "Together these used 72 vCPU-minutes."]}}